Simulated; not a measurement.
{"formula": "CuC2NH2Br", "space_group": "P-1", "property": "lattice thermal conductivity", "of": {"temperature_K": 300}, "method": {"name": "the phonons' Boltzmann equation with three-phonon, four-phonon and isotope scattering, and wave-like tunnelling between branches, on forces from r²SCAN+rVV10", "program": "The DFT code, phono3py 4.13 and FourPhonon 1.3, with our own scripts for the force constants", "known_error": "In our tests near 300 K, some in PBEsol, crystals that were too anharmonic for this method or had imaginary modes came out at 0.3 to 4 times the measured value."}, "notes": ["Wavevectors q are in the reciprocal axes of the conventional cell.", "The remaining notes are on the crystal's structure and ground state.", "r²SCAN binds monovalent Cu in halides too weakly against divalent Cu and the metal, by 0.3 to 0.5 eV for each Cu atom in our tests against measurement. So it makes the real CuCl, CuBr and CuI unstable, and halides with less Cu too stable.", "r²SCAN+rVV10 puts Cu's and Ag's filled d levels too high, so such a compound's gap is typically 0.6 to 1.1 eV too narrow, and can close."], "caution": "Some of these results are doubtful; see the notes after them.", "values": {"conductivity_W_per_m_K": null}, "structure": {"cell": {"a": 3.772, "b": 6.897, "c": 7.734, "alpha": 109.03, "beta": 99.26, "gamma": 95.76}, "sites": [["Cu", "2i", 0.1986, 0.443, 0.3728], ["C", "2i", 0.1148, 0.8262, 0.0098], ["C", "2i", 0.1887, 0.0068, 0.1643], ["N", "2i", 0.0746, 0.1826, 0.1561], ["H", "2i", 0.2102, 0.6857, 0.0181], ["H", "2i", 0.3403, 0.0117, 0.2976], ["Br", "2i", 0.2698, 0.3325, 0.6508]], "relaxed_in": "r²SCAN+rVV10", "starting_structure": "a measured one from the Crystallography Open Database"}, "ground_state": {"method": "r²SCAN+rVV10", "program": "dft", "energy_above_hull_meV_per_atom": 209, "magnetic_order": "none"}, "notes_on_the_results": {"notes": ["The conductivity isn't settled, since at 300 K the calculated widths of its phonons are on average 17.8% of their frequencies, counting none as over 100%, and we trust this perturbation theory only up to 8%. Without four-phonon scattering, whose calculated rates are unsure once they are so high, the mean width would be 8.6%. The fitted force constants give no imaginary phonon.", "Much of the heat would pass by tunnelling between modes, which this method overestimates in a crystal of weakly bound layers, chains or molecules. The solution itself came to 1.03 W/(m K), as a mean over directions. That and the figures below may be far off, and count as no values. In our tests, crystals that were too anharmonic mostly came out at 0.4 to 0.9 times their measured conductivities, but CuI at 4 times. The force constants were fitted to the forces in 142 randomly displaced supercells, with Born charges found by perturbation theory with r²SCAN.", "By direction, the solution came to 0.59 W/(m K) along a, 1.18 along b and 1.12 along c, and its principal values are 0.39, 1.24 and 1.45. The lowest lies 28° from a. The lowest isn't settled, since much of it is tunnelling between modes, which this method overestimates across weakly bound layers or chains.", "The heat capacity is 1.64 MJ/(m³ K). In displacements as large as classical thermal motion's, the cubic forces are 13% of the harmonic ones. The strongest bonds set that figure, which says little of a loosely held atom. Over all the modes, most of which carry little heat, the phonons' widths are on average 17.8% of their frequencies, and would be 8.6% without four-phonon scattering. Four-phonon collisions make 31% of the scattering of those that carry the heat.", "Half of the heat is carried by phonons below 24 cm⁻¹, and nine tenths below 50, in a spectrum that reaches 3177 and whose widest gap runs from 1614 to 3163. Half is carried by free paths of over 10 nm, in modes that hold 0.73% of the heat capacity. Half is carried by phonons that are faster than 2.1 km/s, and half by those that live longer than 4.7 ps. These medians follow whichever modes still carry the heat, so more scattering can raise them.", "By frequency, in steps of 10 cm⁻¹ from zero, the shares of the heat are 10, 27, 33, 15, 5, 3, 1, 0 and 1%, with 5% above 90. By branch, counted from the lowest at each wavevector, the first 6 carry 46, 29, 15, 3, 1 and 0%, and the other 36 together 5%.", "These are the 8 modes with the largest shares of the heat on this mesh of 637 wavevectors, each with its number of equivalent wavevectors, its frequency, speed and lifetime, and their joint share: branch 1 at q = (1/13, 0, 0), ×2, 8 cm⁻¹, 3.4 km/s, 21 ps, 6.5%; branch 2 at q = (0, 1/7, 0), ×2, 13 cm⁻¹, 2.4 km/s, 16 ps, 2.7%; branch 3 at q = (1/13, 0, 0), ×2, 21 cm⁻¹, 2.9 km/s, 12 ps, 2.7%; branch 1 at q = (1/13, 1/7, −1/7), ×2, 11 cm⁻¹, 2.4 km/s, 18 ps, 2.3%; branch 1 at q = (1/13, −1/7, 1/7), ×2, 10 cm⁻¹, 2.5 km/s, 14 ps, 1.9%; branch 2 at q = (0, 0, 1/7), ×2, 13 cm⁻¹, 2.6 km/s, 11 ps, 1.8%; branch 3 at q = (0, 1/7, 0), ×2, 25 cm⁻¹, 3.9 km/s, 3.7 ps, 1.5%; branch 2 at q = (1/13, 0, −1/7), ×2, 17 cm⁻¹, 2.7 km/s, 7.6 ps, 1.5%. The modes nearest Γ also stand for the longer waves that the mesh misses, so their shares, and those of the lowest frequencies, depend on the mesh. The four-phonon rates are sampled at random, so the lifetime and share of a mode that is scattered mostly that way can be far off.", "It would be 28% higher without four-phonon scattering, the same with one isotope of each element, and the same by relaxation times. Tunnelling between modes gives 55% of it, or 0.56 W/(m K), which is left out of the shares of the heat above. Our own correction for the longest sound waves, which phono3py's mesh samples poorly, gives 7% of the conductivity. In grains of 100 nm, whose walls scatter every phonon, it is 0.96 W/(m K), or 93% as much. That includes 0.56 W/(m K) of tunnelling, which was calculated again with the walls' scattering added to the modes' widths. Of the heat in those grains, tunnelling aside, half is carried below 25 cm⁻¹ and nine tenths below 54, and the lowest three branches carry 89%. Tunnelling isn't calculated again for the mean values without four-phonon scattering and with one isotope of each element, but is held at 0.56 W/(m K).", "By the fitted force constants, the lowest optical mode at Γ is 46 cm⁻¹, with 62% of its kinetic energy on Br and 32% on Cu; and the lowest mode of the waves that double the cell, at q = (0, 0, 1/2), is 20 cm⁻¹, moving the atoms mostly along a, with 50% of its kinetic energy on Cu and 45% on Br. Under 40 cm⁻¹ the fit can be off by tens of cm⁻¹, and can hide a weak instability. A mode can be low because its atoms are heavy, so these shares needn't show which atom is held most loosely.", "At 300 K its phonons are strongly damped. Heat then also shifts their frequencies, which is left out, and can change the value by a third or more. The widths and the four-phonon share may be too high, and the conductivity too low, since the crystal has stiff bonds, with phonons up to 3177 cm⁻¹, and where such bonds swing, as in a molecular ion, this method can overstate four-phonon scattering. Hydrogen's zero-point motion is large, and its effect on the force constants is left out. In our test, r²SCAN gave LiH 1.5 times its measured conductivity, and NaH 3 times a pressed pellet's.", "In its harmonic spectrum, by frozen waves, a mode at Γ or on the zone's boundary is too soft, beside the calculation's noise, to be sure of its frequency or that it's real."]}, "run_times": {"this_property": ["Drawing of randomly displaced supercells: 2 s on 4 vCPUs (AMD EPYC).", "r²SCAN+rVV10 single point, 146 runs: from 6 s (42 atoms, 10 k-points) to 20 s (56 atoms, 18 k-points) on 16 vCPUs, summing to 25 min.", "r²SCAN DFPT permittivity and Born charges with their ground state (14 atoms, 128 k-points, further k-points of its own for the field's response): 33 s on 16 vCPUs (AMD EPYC).", "phono3py and FourPhonon, phonon Boltzmann transport with three-phonon scattering and randomly sampled four-phonon processes, after a fit of force constants to given forces (14 atoms, 637 three-phonon q-points): 11 min on 16 vCPUs (AMD EPYC).", "Together these used 9.7 vCPU-hours."]}}